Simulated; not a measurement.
{"subject": "Diffusion of Ca along the coincidence interface of Cu(111) with β-Si3N4(0001)", "series": ["Solutes and the host's own atoms diffusing along the coincidence interface of Cu(111) with β-Si3N4(0001), in which the moving element changes", "Diffusion of Ca along interfaces of Cu (fcc), in which the liner or cap changes"], "method": "Plane-wave PAW r²SCAN, at a cutoff of 510 eV, with no spin–orbit coupling, zero-point energy, tunnelling or entropy. The periodic cell has 116 sites and one defect, 7.6 Å from its images. Its size is fixed, as are the atoms at its second interface, 14.0 Å away through the Cu and 11.9 Å on the other side. The perfect crystal's cell has 108 sites, and meshes that are about as dense. A learned potential proposed the defect's forms and the hops between them, some of several atoms at once, from 4.5 Å into the Cu, where heights are negative, to 1.0 Å beyond the interface. The guest wasn't tried on the sites of the Si3N4 or inside that, where it may lie lower. An optimiser of ours then relaxed on r²SCAN's forces the forms that might be lowest, and the forms and saddles of the lowest routes, aiming at 0.03 eV/Å, on 6 k-points and with a Gaussian smearing of 0.25 eV. Those runs had no spin. It passed by those of the host's hops that the potential, corrected by the case's DFT results, put about 0.3 eV or more under their route's top. Hops in which atoms pass from site to site in a ring round the cell were left out. Each relaxed hop was traced from end to end, in steps that move no atom by more than about 1 Å, so a short one may have no points but its ends and its top. No frequencies were calculated. Each energy is a single point on 42 k-points, with a search for lower electronic states, extrapolated from a smearing of 0.15 eV. There the program solves a few k-points and interpolates to the rest, and the search's trials take a coarser mesh. The other methods are such single points on r²SCAN's deciding structures, on 42 k-points, scaled to their own volume of Cu: PBEsol (480 eV, lengths × 0.9964) and RPBE (480 eV, lengths × 1.0269). Lengths, charges and moments are r²SCAN's. A route is a chain of hops that carries Ca on without end, at least partly along the named direction, and its migration barrier is its highest point over that defect's lowest form. A guest and its vacancy or extra atom travel together, within about half the cell's width, so routes on which they part are left out. Each activation energy counts from the lowest state in its own cell, so where the interface binds the mover it can have a higher one than the crystal and still carry more. An activation energy adds the cost of forming that defect from the lowest state of Ca in the same cell, with the host's atoms taken from or given to the perfect crystal.", "known_errors": "In random cases without a gap, a second search, twice as hard and on another potential, changed the easiest direction's value by 0.03 eV on average (2% of the mean value), and by over 0.1 eV in 4 of 32, and the other direction's by 0.02 eV on average (1% of the mean value), and by over 0.1 eV in 3 of 32. In tests, mostly of metals' grain boundaries, a new search in a cell of about twice the area changed the easiest direction's value by 0.15 eV on average (8% of the mean value), and by over 0.1 eV in 7 of 12, and the other direction's by 0.13 eV on average (6% of the mean value), and by over 0.1 eV in 3 of 11. One ordered boundary or interface at 0 K isn't a real one, which is more disordered and has many routes.", "lab_check": "This sort missed its lab check, of activation energies along wires' interfaces. Differences between liners or caps were off by 0.39 eV, or 128% of their measured size. Real liners and caps are often amorphous, and ours are crystals.", "clean_interface": {"method": "r²SCAN", "surface_cells_of_wire_and_partner": [9, 1], "angle_between_their_shortest_lattice_vectors_deg": 0.0, "wire_strain_percent": 0, "partner_principal_strains_percent": [-0.3, -0.3], "wire_thickness_A": 14.0, "partner_thickness_A": 11.8, "wire_atoms_in_a_full_layer": 9, "wire_atoms_added_at_the_interface": -3, "wires_outer_layers": [{"atoms": 6, "spacing_from_the_partners_first_layer_A": 1.36}], "pairs_across_the_interface": {"Cu-N": {"shortest_A": 2.0, "within_2.44_A": {"pairs_per_nm2": 12.0, "mean_A": 2.01}}, "Cu-Si": {"shortest_A": 2.43, "within_2.92_A": {"pairs_per_nm2": 12.0, "mean_A": 2.51}}}, "work_of_parting_one_layer_within_the_wire_J_m2": 2.68, "found_by": "learned potentials' searches over translations and the number of the wire's atoms, with the lowest forms relaxed in r²SCAN. The orientation and termination were chosen, and the interface was kept sharp."}, "doubts": ["Some of these results are doubtful; see the notes after them."], "in_the_perfect_crystal": [{"defect": "Ca on a site", "searched": {"PET-MAD": {"starts": 5, "forms": 1}, "r²SCAN": {"forms": 1}}, "forms": [{"form": "A", "Ca": {"neighbours_A": {"Cu": [2.67, 2.67, 2.67, 2.67, 2.67, 2.67, 2.67, 2.67, 2.67, 2.67, 2.67, 2.67]}, "next_atom_beyond_those_A": 3.55, "Voronoi_volume_A3": 13.4, "from_the_nearest_Cu_site_A": 0.0, "Bader_charge_e": 1.2}, "over_the_lowest_form_eV": {"r²SCAN": 0.0}}], "lowest_form_over_the_lowest_state_of_Ca_here_eV": {"r²SCAN": 0.0, "PBEsol": 0.0, "RPBE": 0.0}}, {"defect": "Ca in place of Cu, with one Cu vacancy", "searched": {"PET-MAD": {"starts": 20, "forms": 6, "paths": 11}, "r²SCAN": {"forms": 2, "paths": 1}}, "forms": [{"form": "A", "Ca": {"neighbours_A": {"Cu": [2.53, 2.53, 2.53, 2.53, 2.85, 2.85, 2.86, 2.87]}, "next_atom_beyond_those_A": 3.28, "Voronoi_volume_A3": 16.3, "from_the_nearest_Cu_site_A": 1.24, "Bader_charge_e": 1.28}, "emptiest_Cu_site_before_it_was_emptied": {"neighbours_A": {"Cu": [2.53, 2.53, 2.53, 2.53, 2.53, 2.53, 2.53, 2.53, 2.53, 2.53, 2.53, 2.53]}, "next_atom_beyond_those_A": 3.58, "Voronoi_volume_A3": 11.4}, "nearest_atom_to_that_site_now_A": 1.29, "Ca_to_that_A": 1.29, "over_the_lowest_form_eV": {"r²SCAN": 0.0}}, {"form": "B", "Ca": {"neighbours_A": {"Cu": [2.66, 2.66, 2.66, 2.67, 2.67, 2.67, 2.67, 2.68, 2.68, 2.68, 2.68, 2.68]}, "next_atom_beyond_those_A": 3.53, "Voronoi_volume_A3": 13.5, "from_the_nearest_Cu_site_A": 0.03, "Bader_charge_e": 1.2}, "emptiest_Cu_site_before_it_was_emptied": {"neighbours_A": {"Cu": [2.53, 2.53, 2.53, 2.53, 2.53, 2.53, 2.53, 2.53, 2.53, 2.53, 2.53, 2.53]}, "next_atom_beyond_those_A": 3.58, "Voronoi_volume_A3": 11.4}, "nearest_atom_to_that_site_now_A": 2.38, "Ca_to_that_A": 4.35, "over_the_lowest_form_eV": {"r²SCAN": 0.7}}], "lowest_form_over_the_lowest_state_of_Ca_here_eV": {"r²SCAN": 0.42, "PBEsol": 0.54, "RPBE": 0.36}, "main_hops": [{"hop": 1, "between_forms": ["A", "B"], "atoms_that_move_A": [["Cu", 2.35], ["Ca", 1.22]], "Ca_at_the_top": {"neighbours_A": {"Cu": [2.6, 2.61, 2.61, 2.63, 2.68, 2.69, 2.77, 2.78, 2.78, 2.79, 2.86, 2.87]}, "next_atom_beyond_those_A": 3.29, "Voronoi_volume_A3": 14.2, "Bader_charge_e": 1.23}, "top_over_its_two_ends_eV": {"r²SCAN": [0.94, 0.23]}, "top_over_the_lowest_form_eV": {"r²SCAN": 0.94}}], "lowest_route_in_any_direction": {"hops_in_a_repeat": 4, "repeat_A": 2.53, "highest_hop": 1, "migration_barrier_eV": {"r²SCAN": 0.94, "PBEsol": 0.94, "RPBE": 0.8}}}, {"defect": "Ca as an interstitial, or on a site beside an interstitial Cu atom", "not_calculated": "The learned potential put this defect's forms, and any routes that it found, over 1 eV above another's."}], "at_the_interface": [{"defect": "Ca on a site", "searched": {"PET-MAD": {"starts": 21, "forms": 6}, "r²SCAN": {"forms": 2}}, "forms": [{"form": "A", "Ca": {"height_A": -0.28, "neighbours_A": {"N": [2.42, 2.43, 2.53, 2.84], "Cu": [2.65, 2.74, 2.8], "Si": [2.92]}, "next_atom_beyond_those_A": 3.05, "Voronoi_volume_A3": 16.1, "from_the_nearest_Cu_site_A": 1.35, "Bader_charge_e": 1.44}, "host_atoms_well_off_their_sites": 1, "over_the_lowest_form_eV": {"r²SCAN": 0.0}}, {"form": "B", "Ca": {"height_A": -0.29, "neighbours_A": {"N": [2.31, 2.44, 2.62], "Cu": [2.65, 2.67, 2.68, 2.81, 2.86, 2.89], "Si": [2.95, 2.95]}, "next_atom_beyond_those_A": 3.14, "Voronoi_volume_A3": 15.1, "from_the_nearest_Cu_site_A": 0.97, "Bader_charge_e": 1.38}, "over_the_lowest_form_eV": {"r²SCAN": 0.06}}], "lowest_form_over_the_lowest_state_of_Ca_here_eV": {"r²SCAN": 0.37, "PBEsol": 0.36, "RPBE": 0.2}}, {"defect": "Ca in place of Cu, with one Cu vacancy", "searched": {"PET-MAD": {"starts": 102, "forms": 34, "paths": 70}, "r²SCAN": {"forms": 13, "paths": 12, "further_tops_looked_at": 10}}, "forms": [{"form": "A", "Ca": {"height_A": -0.29, "neighbours_A": {"N": [2.41, 2.41, 2.48, 2.89], "Cu": [2.66, 2.71, 2.79], "Si": [2.9]}, "next_atom_beyond_those_A": 3.02, "Voronoi_volume_A3": 16.1, "from_the_nearest_Cu_site_A": 1.35, "Bader_charge_e": 1.43}, "emptiest_Cu_site_before_it_was_emptied": {"height_A": -0.68, "neighbours_A": {"N": [2.01]}, "next_atom_beyond_those_A": 2.46, "Voronoi_volume_A3": 12.8}, "nearest_atom_to_that_site_now_A": 1.57, "Ca_to_that_A": 1.57, "over_the_lowest_form_eV": {"r²SCAN": 0.0}}, {"form": "B", "Ca": {"height_A": -1.98, "neighbours_A": {"N": [2.53], "Cu": [2.64, 2.7, 2.93, 2.94, 3.04, 3.17], "Si": [2.97]}, "next_atom_beyond_those_A": 3.28, "Voronoi_volume_A3": 19.1, "from_the_nearest_Cu_site_A": 1.39, "Bader_charge_e": 1.4}, "emptiest_Cu_site_before_it_was_emptied": {"height_A": -2.75, "neighbours_A": {"Cu": [2.49, 2.49, 2.51, 2.51, 2.51, 2.51, 2.51, 2.51, 2.52, 2.56]}, "next_atom_beyond_those_A": 3.47, "Voronoi_volume_A3": 13.0}, "nearest_atom_to_that_site_now_A": 1.56, "Ca_to_that_A": 1.56, "over_the_lowest_form_eV": {"r²SCAN": 0.55}}, {"form": "C", "Ca": {"height_A": -0.3, "neighbours_A": {"N": [2.34, 2.48, 2.54], "Cu": [2.69, 2.76, 2.8, 3.0], "Si": [2.87, 2.97, 3.0]}, "next_atom_beyond_those_A": 3.04, "Voronoi_volume_A3": 15.7, "from_the_nearest_Cu_site_A": 0.84, "Bader_charge_e": 1.41}, "emptiest_Cu_site_before_it_was_emptied": {"height_A": -0.68, "neighbours_A": {"N": [2.0]}, "next_atom_beyond_those_A": 2.41, "Voronoi_volume_A3": 12.2}, "nearest_atom_to_that_site_now_A": 1.6, "Ca_to_that_A": 2.32, "host_atoms_well_off_their_sites": 2, "over_the_lowest_form_eV": {"r²SCAN": 1.11}}, {"form": "D", "Ca": {"height_A": -1.95, "neighbours_A": {"Cu": [2.62, 2.71, 2.81, 2.84, 3.02, 3.05, 3.13, 3.14, 3.19, 3.2, 3.22], "N": [2.65, 3.16], "Si": [2.91]}, "next_atom_beyond_those_A": 3.3, "Voronoi_volume_A3": 18.2, "from_the_nearest_Cu_site_A": 1.08, "Bader_charge_e": 1.38}, "emptiest_Cu_site_before_it_was_emptied": {"height_A": -2.68, "neighbours_A": {"Cu": [2.41, 2.51, 2.51, 2.53, 2.54, 2.55, 2.55, 2.56, 2.56, 2.56, 2.56]}, "next_atom_beyond_those_A": 3.48, "Voronoi_volume_A3": 12.3}, "nearest_atom_to_that_site_now_A": 2.11, "Ca_to_that_A": 2.11, "over_the_lowest_form_eV": {"r²SCAN": 1.22}}, {"form": "E", "Ca": {"height_A": -0.32, "neighbours_A": {"N": [2.3, 2.45, 2.64], "Cu": [2.66, 2.67, 2.68, 2.8, 2.83, 2.9], "Si": [2.96, 2.96]}, "next_atom_beyond_those_A": 3.1, "Voronoi_volume_A3": 16.2, "from_the_nearest_Cu_site_A": 0.92, "Bader_charge_e": 1.39}, "emptiest_Cu_site_before_it_was_emptied": {"height_A": -2.75, "neighbours_A": {"Cu": [2.49, 2.49, 2.51, 2.51, 2.51, 2.51, 2.51, 2.51, 2.52, 2.56]}, "next_atom_beyond_those_A": 3.47, "Voronoi_volume_A3": 13.0}, "nearest_atom_to_that_site_now_A": 2.33, "Ca_to_that_A": 3.29, "over_the_lowest_form_eV": {"r²SCAN": 1.22}}], "lowest_form_over_the_lowest_state_of_Ca_here_eV": {"r²SCAN": 0.0, "PBEsol": 0.0, "RPBE": 0.0}, "main_hops": [{"hop": 1, "between_forms": ["D", "B"], "atoms_that_move_A": [["Cu", 2.24], ["Cu", 2.2], ["Ca", 1.41]], "Ca_at_the_top": {"height_A": -1.92, "neighbours_A": {"N": [2.59, 3.2], "Cu": [2.65, 2.73, 2.9, 2.91, 2.93, 2.99, 3.07, 3.1, 3.14, 3.2, 3.28, 3.34, 3.35], "Si": [2.91, 3.22]}, "next_atom_beyond_those_A": 3.7, "Voronoi_volume_A3": 17.5, "Bader_charge_e": 1.37}, "top_over_its_two_ends_eV": {"r²SCAN": [0.51, 1.18]}, "top_over_the_lowest_form_eV": {"r²SCAN": 1.73}}, {"hop": 2, "between_forms": ["one that isn't listed", "one that isn't listed"], "atoms_that_move_A": [["Cu", 1.97]], "Cu_at_the_top": {"height_A": -0.75, "neighbours_A": {"Si": [2.32], "Cu": [2.43, 2.47, 2.63, 2.65, 2.67], "N": [2.59, 2.61]}, "next_atom_beyond_those_A": 3.11, "Voronoi_volume_A3": 14.3, "Bader_charge_e": 0.04}, "top_over_the_lowest_form_eV": {"r²SCAN": 1.84}}, {"hop": 3, "between_forms": ["E", "C"], "atoms_that_move_A": [["Cu", 2.63], ["Cu", 1.54]], "Cu_at_the_top": {"height_A": -2.4, "neighbours_A": {"Cu": [2.34, 2.37, 2.45, 2.5]}, "next_atom_beyond_those_A": 3.08, "Voronoi_volume_A3": 17.7, "Bader_charge_e": 0.08}, "top_over_its_two_ends_eV": {"r²SCAN": [0.66, 0.77]}, "top_over_the_lowest_form_eV": {"r²SCAN": 1.88}}], "lowest_route_along_[-101]": {"highest_hop": 3, "migration_barrier_eV": {"r²SCAN": 1.88, "PBEsol": 1.87, "RPBE": 1.65}}, "lowest_route_along_[1-21]": {"highest_hop": 3, "migration_barrier_eV": {"r²SCAN": 1.88, "PBEsol": 1.87, "RPBE": 1.65}}}, {"defect": "Ca as an interstitial, or on a site beside an interstitial Cu atom", "searched": {"PET-MAD": {"starts": 175, "forms": 49, "paths": 71}, "r²SCAN": {"forms": 5, "paths": 2, "further_tops_looked_at": 1}}, "forms": [{"form": "A", "Ca": {"height_A": -0.3, "neighbours_A": {"N": [2.32, 2.46, 2.63], "Cu": [2.64, 2.67, 2.69, 2.79, 2.89, 2.93], "Si": [2.96, 2.96]}, "next_atom_beyond_those_A": 3.14, "Voronoi_volume_A3": 15.0, "from_the_nearest_Cu_site_A": 0.89, "Bader_charge_e": 1.38}, "Cu_atom_farthest_off_a_site": {"height_A": -1.18, "neighbours_A": {"N": [2.02], "Cu": [2.26, 2.42, 2.51, 2.52, 2.64], "Si": [2.39, 2.69]}, "next_atom_beyond_those_A": 2.99, "Voronoi_volume_A3": 13.0, "from_the_nearest_Cu_site_A": 1.81}, "Ca_to_that_A": 3.21, "host_atoms_well_off_their_sites": 1, "over_the_lowest_form_eV": {"r²SCAN": 0.0}}, {"form": "B", "Ca": {"height_A": -1.34, "neighbours_A": {"N": [2.2], "Cu": [2.47, 2.47, 2.47]}, "next_atom_beyond_those_A": 2.81, "Voronoi_volume_A3": 14.9, "from_the_nearest_Cu_site_A": 2.01, "Bader_charge_e": 1.24}, "over_the_lowest_form_eV": {"r²SCAN": 1.7}}], "lowest_form_over_the_lowest_state_of_Ca_here_eV": {"r²SCAN": 0.73, "PBEsol": 0.58, "RPBE": 0.46}, "main_hops": [{"hop": 1, "between_forms": ["B", "A"], "atoms_that_move_A": [["Ca", 3.77], ["Cu", 3.12], ["Cu", 3.0]], "Ca_at_the_top": {"height_A": -1.05, "neighbours_A": {"N": [2.32, 2.43], "Cu": [2.37, 2.81, 2.83, 2.86], "Si": [2.64, 2.72]}, "next_atom_beyond_those_A": 3.02, "Voronoi_volume_A3": 15.1, "Bader_charge_e": 1.31}, "top_over_its_two_ends_eV": {"r²SCAN": [0.43, 2.14]}, "top_over_the_lowest_form_eV": {"r²SCAN": 2.14}}], "lowest_route_along_[-101]": {"hops_in_a_repeat": 6, "repeat_A": {"[-101]": 3.79, "[1-21]": 6.57}, "highest_hop": 1, "migration_barrier_eV": {"r²SCAN": 2.14, "PBEsol": 2.23, "RPBE": 1.77}}, "lowest_route_along_[1-21]": {"hops_in_a_repeat": 6, "repeat_A": {"[-101]": 3.79, "[1-21]": 6.57}, "highest_hop": 1, "migration_barrier_eV": {"r²SCAN": 2.14, "PBEsol": 2.23, "RPBE": 1.77}}}], "result": {"in the perfect crystal": {"carried_in_r²SCAN_by": "Ca in place of Cu, with one Cu vacancy", "activation_energy_eV": {"r²SCAN": 1.35, "PBEsol": 1.47, "RPBE": 1.16}}, "along [-101]": {"carried_in_r²SCAN_by": "Ca in place of Cu, with one Cu vacancy", "activation_energy_eV": {"r²SCAN": 1.88, "PBEsol": 1.87, "RPBE": 1.65}}, "along [1-21]": {"carried_in_r²SCAN_by": "Ca in place of Cu, with one Cu vacancy", "activation_energy_eV": {"r²SCAN": 1.88, "PBEsol": 1.87, "RPBE": 1.65}}, "segregation_energy_eV_negative_if_bound": {"r²SCAN": -2.76, "PBEsol": -2.48, "RPBE": -2.49}, "easiest_top_over_the_lowest_state_in_the_perfect_crystal_eV": {"r²SCAN": -0.88, "PBEsol": -0.61, "RPBE": -0.84}, "easiest_direction_less_the_perfect_crystal_eV": {"r²SCAN": 0.53, "PBEsol": 0.4, "RPBE": 0.49}, "agreement": "The methods agree on the sign. In r²SCAN, PBEsol and RPBE the activation energy is higher along the interface. They span 0.13 eV, or 25% of the largest.", "with_the_segregation_energy_counted": {"about": "That difference plus the segregation energy is the change in the activation energy of the flux of Ca, while it's dilute and in equilibrium with the perfect crystal. A strongly bound one soon fills its sites, and then gains less.", "easiest_direction_less_the_perfect_crystal_eV": {"r²SCAN": -2.23, "PBEsol": -2.08, "RPBE": -2.0}, "agreement": "The methods agree on the sign. In r²SCAN, PBEsol and RPBE that flux has a lower activation energy along the interface. They span 0.23 eV, or 10% of the largest."}, "log10_rates": {"about": "The common logarithm of (kT/h) exp(−E/kT), per second, with that activation energy as E. The prefactor is assumed, and entropies and correlation are left out, so it may be off by a few powers of ten.", "at_100_C": {"easiest direction": {"r²SCAN": -12.5, "PBEsol": -12.4, "RPBE": -9.4, "spread": 3.1}, "perfect crystal": {"r²SCAN": -5.3, "PBEsol": -7.0, "RPBE": -2.8, "spread": 4.2}}, "at_400_C": {"easiest direction": {"r²SCAN": -0.9, "PBEsol": -0.9, "RPBE": 0.8, "spread": 1.7}, "perfect crystal": {"r²SCAN": 3.0, "PBEsol": 2.1, "RPBE": 4.5, "spread": 2.4}}}}, "structures": {"of": "Ca in place of Cu, with one Cu vacancy, at the interface, relaxed in r²SCAN", "cell_A": [[7.5849, 0.0, 0.0], [-3.7924, 6.5687, 0.0], [0.0, 0.0, 25.8632]], "interface_at_z_A": 12.93, "symbols": "Si Si Si N N N N Si Si Si N N N N Cu Cu Cu Cu Cu Cu Cu Cu Cu Si Si Si N N N N Si Si Si N N N N Si Si Si N N N N Si Si Si N N N N Si Si Si N N N N Si Si Si N N N N Cu Cu Cu Cu Cu Cu Cu Cu Cu Cu Cu Cu Cu Cu Cu Cu Cu Cu Cu Cu Cu Cu Cu Cu Cu Cu Cu Cu Cu Cu Cu Cu Cu Cu Cu Cu Cu Cu Cu Cu Cu Cu Cu Cu Cu Cu Cu Cu Cu Ca", "lowest_form_A": [[0.22, 2.67, 22.4], [1.38, 5.42, 22.4], [-1.58, 5.06, 22.4], [0.01, 4.39, 22.44], [6.22, 1.98, 22.35], [2.78, 4.4, 22.35], [2.4, 0.21, 22.35], [3.6, 3.95, 23.8], [2.38, 1.15, 23.8], [5.42, 1.49, 23.8], [3.8, 2.2, 23.8], [-2.41, 4.61, 23.84], [1.02, 2.18, 23.84], [1.41, 6.37, 23.84], [2.53, 3.04, 25.83], [1.3, 5.21, 25.47], [3.7, 0.68, 25.83], [5.16, 2.87, 25.83], [3.75, 5.14, 25.85], [6.37, 0.77, 25.85], [0.07, 2.86, 25.47], [-1.35, 5.09, 25.47], [1.28, 0.68, 25.85], [0.14, 2.62, 13.58], [1.4, 5.43, 13.65], [-1.66, 5.12, 13.6], [-0.03, 4.39, 13.47], [6.11, 2.04, 13.66], [2.79, 4.44, 13.68], [2.48, 0.27, 13.62], [3.58, 4.0, 15.14], [2.39, 1.19, 15.09], [5.38, 1.52, 15.11], [3.78, 2.26, 15.03], [-2.41, 4.67, 15.12], [0.98, 2.19, 15.09], [1.37, 6.38, 15.14], [0.19, 2.68, 16.55], [1.37, 5.44, 16.58], [-1.58, 5.11, 16.56], [-0.0, 4.4, 16.54], [6.19, 1.98, 16.57], [2.78, 4.44, 16.59], [2.39, 0.26, 16.55], [3.6, 3.94, 18.03], [2.4, 1.19, 18.01], [5.37, 1.53, 18.02], [3.79, 2.22, 18.0], [-2.41, 4.64, 18.02], [1.0, 2.2, 18.01], [1.39, 6.38, 18.03], [0.2, 2.68, 19.47], [1.38, 5.43, 19.48], [-1.58, 5.08, 19.48], [0.0, 4.4, 19.48], [6.21, 1.98, 19.47], [2.79, 4.42, 19.47], [2.39, 0.24, 19.46], [3.6, 3.92, 20.92], [2.41, 1.18, 20.92], [5.38, 1.51, 20.92], [3.8, 2.2, 20.93], [-2.4, 4.62, 20.92], [1.01, 2.19, 20.92], [1.4, 6.36, 20.93], [3.8, 2.17, 1.97], [2.5, 4.39, 1.96], [1.27, 6.54, 1.93], [-1.21, 2.19, 1.95], [-2.51, 4.36, 1.94], [0.01, -0.02, 2.0], [1.27, 2.18, 1.94], [0.01, 4.36, 1.66], [-1.26, 6.5, 1.95], [5.08, 1.42, 3.99], [3.8, 3.61, 4.0], [2.54, 5.8, 4.01], [0.02, 1.42, 4.0], [-1.23, 3.62, 3.96], [-2.51, 5.79, 4.01], [2.54, 1.41, 3.99], [1.26, 3.61, 3.96], [0.02, 5.77, 3.94], [0.02, 2.84, 6.03], [-1.24, 5.04, 6.02], [1.27, 0.66, 6.05], [2.53, 2.86, 6.05], [1.27, 5.04, 6.02], [3.81, 0.66, 6.02], [5.09, 2.86, 6.04], [3.81, 5.05, 6.08], [6.35, 0.66, 6.04], [1.28, 2.09, 8.12], [0.02, 4.24, 8.06], [2.53, -0.08, 8.06], [3.81, 2.11, 8.06], [2.52, 4.31, 8.12], [5.1, -0.08, 8.04], [6.34, 2.08, 8.12], [-2.48, 4.32, 8.09], [0.02, -0.09, 8.17], [2.6, 1.35, 10.13], [1.31, 3.5, 10.21], [0.04, 5.64, 9.93], [5.04, 1.33, 10.12], [3.82, 3.62, 10.06], [2.51, 5.75, 10.25], [0.0, 1.38, 10.21], [-1.27, 3.53, 10.15], [-2.43, 5.76, 10.26], [6.22, 0.64, 12.24], [3.98, 5.26, 12.25], [1.23, 1.01, 12.21], [3.81, -0.02, 12.03], [3.92, 2.57, 12.64]], "top_of_the_easiest_route_A": [[0.22, 2.67, 22.4], [1.38, 5.42, 22.4], [-1.58, 5.06, 22.4], [0.01, 4.39, 22.44], [6.22, 1.98, 22.35], [2.78, 4.4, 22.35], [2.4, 0.21, 22.35], [3.6, 3.95, 23.8], [2.38, 1.15, 23.8], [5.42, 1.49, 23.8], [3.8, 2.2, 23.8], [-2.41, 4.61, 23.84], [1.02, 2.18, 23.84], [1.41, 6.37, 23.84], [2.53, 3.04, 25.83], [1.3, 5.21, 25.47], [3.7, 0.68, 25.83], [5.16, 2.87, 25.83], [3.75, 5.14, 25.85], [6.37, 0.77, 25.85], [0.07, 2.86, 25.47], [-1.35, 5.09, 25.47], [1.28, 0.68, 25.85], [0.2, 2.6, 13.57], [1.38, 5.45, 13.66], [-1.65, 5.03, 13.67], [-0.01, 4.36, 13.57], [6.14, 2.03, 13.62], [2.76, 4.46, 13.71], [2.39, 0.19, 13.63], [3.56, 3.97, 15.14], [2.37, 1.12, 15.11], [5.35, 1.54, 15.08], [3.74, 2.22, 14.99], [-2.43, 4.61, 15.17], [0.98, 2.15, 15.1], [1.35, 6.4, 15.14], [0.18, 2.67, 16.55], [1.36, 5.44, 16.58], [-1.58, 5.07, 16.6], [-0.0, 4.39, 16.54], [6.17, 1.99, 16.55], [2.77, 4.42, 16.6], [2.38, 0.22, 16.58], [3.58, 3.92, 18.03], [2.39, 1.18, 18.02], [5.36, 1.52, 18.01], [3.78, 2.21, 17.99], [-2.42, 4.62, 18.04], [0.99, 2.18, 18.01], [1.39, 6.37, 18.03], [0.2, 2.68, 19.47], [1.38, 5.42, 19.48], [-1.58, 5.07, 19.49], [-0.0, 4.39, 19.48], [6.2, 1.97, 19.46], [2.78, 4.41, 19.48], [2.38, 0.23, 19.47], [3.6, 3.92, 20.92], [2.4, 1.17, 20.92], [5.38, 1.51, 20.92], [3.79, 2.2, 20.93], [-2.41, 4.62, 20.93], [1.0, 2.19, 20.92], [1.4, 6.36, 20.93], [3.82, 2.18, 1.97], [2.52, 4.4, 1.96], [1.28, 6.55, 1.93], [-1.19, 2.2, 1.94], [-2.49, 4.37, 1.94], [0.02, -0.01, 1.99], [1.29, 2.19, 1.94], [0.03, 4.37, 1.66], [-1.25, 6.51, 1.95], [5.11, 1.44, 3.98], [3.83, 3.64, 4.0], [2.56, 5.82, 3.99], [0.06, 1.44, 4.0], [-1.2, 3.64, 3.94], [-2.49, 5.82, 4.01], [2.57, 1.43, 4.0], [1.3, 3.64, 3.96], [0.04, 5.8, 3.94], [0.08, 2.87, 6.01], [-1.2, 5.07, 5.99], [1.32, 0.7, 6.08], [2.58, 2.9, 6.06], [1.32, 5.08, 6.02], [3.86, 0.69, 6.02], [5.12, 2.89, 6.01], [3.82, 5.09, 6.04], [6.4, 0.7, 6.03], [1.36, 2.14, 8.17], [0.09, 4.27, 7.99], [2.62, -0.1, 8.07], [3.88, 2.16, 8.07], [2.55, 4.37, 8.18], [5.18, -0.01, 8.06], [6.43, 2.11, 8.06], [-2.52, 4.38, 7.99], [0.1, -0.02, 8.17], [2.72, 1.27, 10.08], [0.27, 5.58, 9.94], [5.16, 1.46, 10.16], [3.87, 3.64, 10.1], [2.7, 5.9, 10.22], [0.7, 2.58, 10.53], [-1.26, 3.67, 9.86], [-2.36, 5.79, 10.28], [6.11, 0.58, 12.24], [5.66, 3.3, 12.03], [3.96, 5.16, 12.24], [1.06, 0.88, 12.14], [3.72, -0.09, 12.02], [3.2, 2.46, 12.63]]}, "notes_on_the_results": {"doubts": ["For Ca as an interstitial, or on a site beside an interstitial Cu atom, at the interface: it probably lies lower just beyond the searched zone, so it may not stay at the interface.", "For Ca as an interstitial, or on a site beside an interstitial Cu atom, at the interface: its highest hop along [-101] moves 3 atoms at once, by 9.9 Å in all, in a cell only 7.6 Å wide, so its barrier may depend on that width.", "For Ca as an interstitial, or on a site beside an interstitial Cu atom, at the interface: its highest hop along [1-21] moves 3 atoms at once, by 9.9 Å in all, in a cell only 7.6 Å wide, so its barrier may depend on that width."]}, "run_times": ["search for forms and paths on the learned potential PET-MAD, 21 runs (107 to 117 atoms): 1 to 3,245 s each on 8 vCPUs (AMD EPYC, AMD EPYC 9755, Intel Xeon).", "search for forms and paths on the learned potential PET-MAD, 4 runs (115 to 117 atoms): 25 to 2,445 s each on 16 vCPUs (AMD EPYC, AMD EPYC 9755).", "force constants on the learned potential PET-MAD, from which DFT's optimiser starts, 14 runs (115 to 117 atoms): 29 to 203 s each on 8 vCPUs (AMD EPYC, AMD EPYC 9755, Intel Xeon).", "r²SCAN relaxations of forms, paths and saddles in the DFT code, 18 runs (115 to 117 atoms): 11 to 98 s each on one H100.", "r²SCAN single point, with a search for lower electronic states, in the DFT code, 18 runs (107 to 117 atoms): 30 to 44 s each on one H100.", "PBEsol stresses of the perfect crystal, for its lattice, in the DFT code (1 atoms): 4 s on 16 vCPUs (AMD EPYC).", "PBEsol single point, with a search for lower electronic states, in the DFT code, 11 runs (107 to 117 atoms): 20 to 26 s each on one H100.", "RPBE stresses of the perfect crystal, for its lattice, in the DFT code (1 atoms): 5 s on 16 vCPUs (AMD EPYC).", "RPBE single point, with a search for lower electronic states, in the DFT code, 11 runs (107 to 117 atoms): 20 to 28 s each on one H100.", "r²SCAN single point, with a search for lower electronic states, in the DFT code (116 atoms): 39 s on one H200.", "PBEsol single point, with a search for lower electronic states, in the DFT code (116 atoms): 24 s on one H200.", "RPBE single point, with a search for lower electronic states, in the DFT code (116 atoms): 19 s on one H200.", "r²SCAN relaxations of forms, paths and saddles in the DFT code, 4 runs (107 to 108 atoms): 323 to 667 s each on 8 vCPUs (AMD EPYC 9755)."]}